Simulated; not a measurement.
{"formula": "LaAlO3", "space_group": "Imma", "property": "surface energy and band edges", "of": {"face": "(1 0 1)", "terminations": ["half a plane of O, with Al2O2 at 0.14 Å beneath it as cut", "half a plane of O, with La2O2 at 1.76 Å beneath it as cut"]}, "method": {"name": "r²SCAN on a slab", "program": "dft"}, "notes": ["The cut leaves half of one plane on each side, and a face that ends in a whole plane can have very different values.", "The cut breaks 27.8 La–O (2.50 to 2.88 Å) and 10.4 Al–O (1.90 Å) bonds per nm², for the two new faces together.", "The slab's two sides differ, so its energy and stress are their means, and any pair of numbers is in the order of the terminations.", "The slab is bare and stoichiometric. A learned potential (PET-OMat) chose its cut.", "The remaining notes are on the crystal's structure and ground state.", "The gap in r²SCAN is typically 20 to 30% too narrow, by our tests."], "caution": "Some of these results are doubtful; see the notes after them.", "structure": {"cell": {"a": 5.36, "b": 7.572, "c": 5.374}, "sites": [["La", "4e", 0, 0.25, 0.4993], ["Al", "4a", 0, 0, 0], ["O", "4e", 0, 0.25, 0.9641], ["O", "8g", 0.25, 0.0183, 0.25]], "relaxed_in": "r²SCAN", "starting_structure": "a calculated one from the Open Quantum Materials Database", "slab": {"atoms": 100, "thickness_A": 19.0, "surface_cell": {"a": 7.57, "b": 7.59, "gamma": 90.0}}}, "values": {"mean_surface_energy_J_per_m2": null, "ionisation_energy_eV": null, "electron_affinity_eV": null}, "ground_state": {"method": "r²SCAN", "program": "dft", "energy_above_hull_meV_per_atom": 0, "magnetic_order": "none"}, "notes_on_the_results": {"notes": ["As cut, the slab has an electric field inside, from a polar cut or from charge that passes between its sides, and it wasn't relaxed. Another termination of this face needn't have one. Such a field tilts a slab's levels, and makes its energy depend on its thickness. So its figures are unreliable, and none is given as a value.", "The remaining notes are on the crystal's structure and ground state.", "The crystal's relaxation began in space group Pnma with 20 atoms in the primitive cell, and ended within 0.03 Å of the higher symmetry of space group Imma."], "on_the_method": {"known_error": "None applies, since it gives no value."}}, "run_times": {"this_property": ["The learned potential PET-OMat, first guess at the structure, which DFT may not use (10 atoms): 6 s on 4 vCPUs (AMD EPYC).", "The learned potential PET-OMat, screening and relaxations of candidate slabs, 4 runs (at most 128 atoms): from 29 s (1 face) to 5.0 min (12 faces) on 16 vCPUs, summing to 8.4 min.", "r²SCAN relaxation in a fixed cell, 6 runs (cell with vacuum): from 17 s (40 atoms, 9 k-points, 6 steps) to 86 s (100 atoms, 6 k-points, 7 steps) on 16 vCPUs (Intel Xeon), summing to 4.8 min.", "r²SCAN single point, 13 runs: from 14 s (40 atoms, 12 k-points, cell with vacuum) to 5.9 min (100 atoms, 64 k-points, cell with vacuum) on 16 vCPUs, summing to 14 min.", "r²SCAN single point, 7 runs: from 12 s (10 atoms, 112 k-points) to 47 s (40 atoms, 6 k-points, cell with vacuum) on 4 vCPUs (Intel Xeon), summing to 2.7 min.", "r²SCAN single point with band energies, 3 runs (12 k-points, cell with vacuum): from 56 s (60 atoms, bands at 29 k-points) to 3.1 min (100 atoms, bands at 18 k-points) on 16 vCPUs (Intel Xeon), summing to 5.0 min.", "r²SCAN single point with band energies, 2 runs (10 atoms, bands at 1 k-point): 8 s (48 k-points) and 11 s (4×4×4 k-mesh) on 4 vCPUs (Intel Xeon).", "HSE06 single point with band energies (10 atoms, 48 k-points, bands at 3 k-points): 9 s on 16 vCPUs (Intel Xeon).", "HSE06 single point with band energies (10 atoms, 48 k-points, bands at 1 k-point): 9 s on 16 vCPUs (AMD EPYC).", "HSE06 single point, 3 runs (6 k-points, cell with vacuum): from 54 s (40 atoms) to 2.3 min (60 atoms) on 16 vCPUs (Intel Xeon), summing to 4.7 min.", "Together these used 10 vCPU-hours.", "These runs were for 5 cuts of its faces together."]}}